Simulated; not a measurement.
{"formula": "C12H14O3", "space_group": "P-1", "property": "effective masses", "method": {"name": "r²SCAN+rVV10 without spin–orbit coupling or phonons, as the bare bands' conductivity masses, averaged over each edge's carriers at 300 K", "program": "The DFT code and BoltzTraP2 26.3.1"}, "notes": ["A carrier's mass is the harmonic mean over directions.", "The distance to the next band is the least at one k-point, among the states within 0.1 eV of the edge.", "Values are capped at 50 mₑ. A heavier mass is only rough, and the interpolation's noise can make it far too light.", "Coordinates of k are in the reciprocal axes of the conventional cell.", "The remaining notes are on the crystal's structure and ground state.", "In a crystal of molecules, the gap in r²SCAN+rVV10 was typically 35 to 45% narrower than by G₀W₀ in our tests."], "structure": {"cell": {"a": 7.099, "b": 7.879, "c": 9.965, "alpha": 72.72, "beta": 71.52, "gamma": 80.31}, "sites": [["C", "2i", 0.0136, 0.0987, 0.3333], ["C", "2i", 0.0199, 0.9435, 0.2694], ["C", "2i", 0.0258, 0.5767, 0.1498], ["C", "2i", 0.1786, 0.9628, 0.757], ["C", "2i", 0.1967, 0.9418, 0.1359], ["C", "2i", 0.2197, 0.4997, 0.0602], ["C", "2i", 0.2212, 0.6121, 0.1543], ["C", "2i", 0.2806, 0.5799, 0.4185], ["C", "2i", 0.3199, 0.6173, 0.2579], ["C", "2i", 0.3271, 0.778, 0.128], ["C", "2i", 0.3635, 0.0594, 0.682], ["C", "2i", 0.4693, 0.5013, 0.3256], ["H", "2i", 0.0047, 0.8166, 0.3526], ["H", "2i", 0.0598, 0.5157, 0.7548], ["H", "2i", 0.0598, 0.3184, 0.91], ["H", "2i", 0.1646, 0.8946, 0.8717], ["H", "2i", 0.1665, 0.4906, 0.4879], ["H", "2i", 0.2612, 0.5558, 0.9424], ["H", "2i", 0.2592, 0.358, 0.096], ["H", "2i", 0.2962, 0.6843, 0.4639], ["H", "2i", 0.369, 0.1304, 0.5687], ["H", "2i", 0.3644, 0.1543, 0.7423], ["H", "2i", 0.3918, 0.4469, 0.6888], ["H", "2i", 0.4658, 0.7968, 0.0408], ["H", "2i", 0.4968, 0.967, 0.683], ["H", "2i", 0.4798, 0.3604, 0.332], ["O", "2i", 0.1212, 0.1534, 0.3798], ["O", "2i", 0.1657, 0.8261, 0.6832], ["O", "2i", 0.2243, 0.0777, 0.0351]], "relaxed_in": "r²SCAN+rVV10", "starting_structure": "a measured one from the Crystallography Open Database"}, "values": {"electron_mass_mₑ": 6.8, "electron_masses_by_direction_mₑ": {"at 6° from b": 2.8, "at 13° from [101]": 21, "at 18° from [10−1]": 29}, "electron_density_of_states_mass_mₑ": 6.7, "effective_density_of_conduction_states_at_300_K_per_cm3": 4.3e+20, "conduction_bottom_at": "zone-boundary point k = (0.5, 0.5, 0)", "distance_to_the_next_conduction_band_eV": 0.08, "hole_mass_mₑ": 7.7, "hole_masses_by_direction_mₑ": {"at 16° from the normal to the ac plane": 3.4, "at 10° from a": 12, "at 8° from the normal to the ab plane": "over 50"}, "hole_density_of_states_mass_mₑ": 8.3, "effective_density_of_valence_states_at_300_K_per_cm3": 6e+20, "valence_top_at": "Γ", "distance_to_the_next_valence_band_eV": 0.02}, "ground_state": {"method": "r²SCAN+rVV10", "program": "dft", "energy_above_hull_meV_per_atom": 288, "magnetic_order": "none"}, "notes_on_the_results": {"notes": ["Holes, whose edge lies at Γ: 3.42 mₑ at 16° from the normal to the ac plane, 11.7 at 10° from a and 100 at 8° from the normal to the ab plane, with a harmonic mean of 7.73. Their density-of-states mass, with all bands and valleys, is 8.25 mₑ. At the edge's own wavevector, the next band lies 0.18 eV lower. Among the states within 0.1 eV of the edge, that vertical distance falls to about 0.02 eV.", "The remaining notes are on the crystal's structure and ground state.", "Its volume ends 5% smaller than in the measured structure from which it began. The calculation leaves out thermal and zero-point expansion."], "on_the_method": {"known_error": "We have no test on crystals of molecules or on bands as narrow as its electrons' and holes', whose masses depend strongly on the functional, and whose real carriers often hop as small polarons."}}, "run_times": {"this_property": ["r²SCAN+rVV10 single point with band energies, 4 runs (58 atoms, 24 k-points): from 14 s (bands at 61 k-points) to 36 s (bands at 320 k-points) on 16 vCPUs (AMD EPYC), summing to 1.8 min.", "BoltzTraP2, band interpolation and Boltzmann transport (58 atoms, 5 bands, 327 irreducible k-points): 3 s on 4 vCPUs (AMD EPYC).", "Together these used 29 vCPU-minutes."]}}